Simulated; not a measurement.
{"formula": "CaAg(SeO3)2", "space_group": "C2/c", "property": "Bader charges", "method": {"name": "r²SCAN, with Bader's analysis of the density", "program": "our DFT code", "known_error": "In our tests on over 100 crystals, our DFT code's and VASP's mean charges of an element differed by 0.01 e in the median, and by about 0.3 e at most, in perchlorates, where our DFT code's match a calculation with all the electrons."}, "notes": ["Sites are numbered by element in the order of the structure's list, and are given only where an element's atoms differ by 0.05 e or more.", "A Bader charge is not an oxidation state: in a salt it's usually smaller, and in an alloy it also counts how the atoms share the space.", "Our own script averages the atoms' charges, and gives any maximum of the density on a bond between two like atoms of a non-metal or metalloid to those atoms.", "The remaining notes are on the crystal's structure and ground state.", "r²SCAN can choose the wrong magnetic order, or give one to a crystal that really has none."], "caution": "The crystal's structure or ground state is in some doubt; see the notes after the results.", "structure": {"cell": {"a": 8.685, "b": 10.568, "c": 7.813, "beta": 123.03}, "sites": [["Ag", "4e", 0, 0.1061, 0.25], ["Ca", "4e", 0, 0.7414, 0.25], ["Se", "8f", 0.1954, 0.434, 0.2415], ["O", "8f", 0.0933, 0.121, 0.5649], ["O", "8f", 0.2036, 0.3611, 0.0553], ["O", "8f", 0.2282, 0.4115, 0.7028]], "relaxed_in": "r²SCAN", "starting_structure": "a calculated one from the Alexandria database"}, "values": {"mean_charges_e": {"Ag": 1.02, "Ca": 1.67, "Se": 2.03, "O": -1.12}, "charges_of_unlike_sites_e": {"O1": -1.09, "O2": -1.2, "O3": -1.08}, "mean_basin_volumes_Å3": {"Ag": 18.6, "Ca": 12.1, "Se": 15.7, "O": 14.7}}, "ground_state": {"method": "r²SCAN", "program": "our DFT code", "energy_above_hull_meV_per_atom": 66, "magnetic_order": "antiferromagnetic"}, "notes_on_the_results": {"notes": ["The remaining notes are on the crystal's structure and ground state.", "Without a U, the gap in r²SCAN of a compound with moments on an open d shell can be several times too narrow."]}, "run_times": {"this_property": ["Our DFT code, r²SCAN single point with Bader charges (40 atoms, 90 k-points, spin-polarised): 93 s on 16 vCPUs (AMD EPYC)."]}}